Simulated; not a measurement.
{"formula": "Y3AgAu", "space_group": "Cmcm", "property": "magnetic ground state among collinear orders", "method": {"name": "r²SCAN", "program": "dft", "known_error": "On metals with no moment on V to Ni or in an f shell in our tests, it told rightly whether a magnet has a net moment or is an antiferromagnet in 4 of 7, gave moments to 7 of 18 that have no magnetic order, and made weak magnets' moments several times too large. Its competing phases and elements may have used any of our builds. Put on one zero, their energies agreed within 0.13 meV per atom in nine of ten, but about one magnetic run in fifty ended in another state."}, "notes": ["The moments are spins alone, and a site's is that within a sphere whose radius is about 0.4 of its atom's shortest bond.", "A label such as Y1 counts that element's sites, in the structure's order.", "The values with spin–orbit coupling rest on a further run, with no atom moved and the spins started along c. All the others leave it out.", "r²SCAN can give a metal moments that are too large, or that the real one lacks, and can choose the wrong order."], "caution": "Some of these results are doubtful; see the notes after them.", "structure": {"cell": {"a": 5.104, "b": 19.49, "c": 5.105}, "sites": [["Y", "4c", 0, 0.0659, 0.25], ["Y", "4c", 0, 0.2498, 0.25], ["Y", "4c", 0, 0.4333, 0.25], ["Ag", "4c", 0, 0.8449, 0.25], ["Au", "4c", 0, 0.6579, 0.25]], "relaxed_in": "r²SCAN", "starting_structure": "a calculated one from the Alexandria database"}, "values": {"magnetic_order": "antiferromagnetic", "kind_of_order_is_decided_in_this_method": true, "net_moment_μB_per_formula_unit": 0.0, "site_moments_μB": {"Y1": [0.24, -0.24], "Y3": [0.24, -0.24]}, "with_spin_orbit": {"sizes_of_spin_moments_μB": {"Y": {"from": 0.0, "to": 0.25}}}, "without_it_on_the_same_k_points": {"sizes_of_spin_moments_μB": {"Y": {"from": 0.0, "to": 0.24}}}, "list_of_orders": [{"order": "the ground state's order (spins opposed in none of the Y1–Y1 pairs at 5.10 Å, none of the Y3–Y3 pairs at 5.10 Å and all of the Y1–Y3 pairs at 7.16 Å)", "energy_meV_per_magnetic_atom": -13.1}, {"order": "parallel spins", "energy_meV_per_magnetic_atom": 0}, {"order": "spins opposed in half of the Y1–Y1 pairs at 5.10 Å (0.3 μB on only half of the Y)", "energy_meV_per_magnetic_atom": 0.6}]}, "ground_state": {"method": "r²SCAN", "program": "dft", "energy_above_hull_meV_per_atom": 60}, "notes_on_the_results": {"notes": ["By their coarse meshes of k-points, the list's energies can be several meV off.", "Spins are parallel out to 6.27 Å, and opposed in all of the Y1–Y3 pairs at 7.16 Å and in none of the Y1–Y1 pairs at 7.22 Å. The spins form (010) layers 2.6 to 7.2 Å apart, two up and two down.", "This is the lowest state found from 21 collinear starts. The list's distances and energies, per magnetic atom, are from rougher runs with fewer k-points, on the structure relaxed from parallel spins. With the full k-points, and relaxed only where that promised a gain, this state lies 11.4 meV per magnetic atom below parallel spins. Relaxing this order promised next to no gain, so its structure is the one to which the parallel start relaxed. The list leaves out further states, from +4.0 up. The atoms that count as magnetic here are 2/3 of the Y."]}}